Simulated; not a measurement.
{"formula": "YMnAl11", "space_group": "C2/m", "property": "Bader charges", "method": {"name": "r²SCAN, with Bader's analysis of the density", "program": "our DFT code", "known_error": "In our tests on over 100 crystals, our DFT code's and VASP's mean charges of an element differed by 0.01 e in the median, and by about 0.3 e at most, in perchlorates, where our DFT code's match a calculation with all the electrons."}, "notes": ["Sites are numbered by element in the order of the structure's list, and are given only where an element's atoms differ by 0.05 e or more.", "A Bader charge is not an oxidation state: in a salt it's usually smaller, and in an alloy it also counts how the atoms share the space.", "Our own script averages the atoms' charges, and gives any maximum of the density on a bond between two like atoms of a non-metal or metalloid to those atoms.", "Electrons between the atoms, as in an electride, count as an atom's unless the density has a maximum there.", "The remaining notes are on the crystal's structure and ground state.", "r²SCAN can give a metal moments that are too large, or that the real one lacks, and can choose the wrong order."], "values": {"mean_charges_e": {"Y": 1.57, "Mn": -1.39, "Al": -0.02}, "charges_of_unlike_sites_e": {"Al1": -0.03, "Al2": -0.33, "Al3": -0.06, "Al4": 0.19}, "mean_basin_volumes_Å3": {"Y": 16.5, "Mn": 19.5, "Al": 16.4}}, "structure": {"cell": {"a": 5.184, "b": 12.727, "c": 7.026, "beta": 111.04}, "sites": [["Y", "2a", 0, 0, 0], ["Mn", "2d", 0, 0.5, 0.5], ["Al", "2c", 0, 0, 0.5], ["Al", "4e", 0.25, 0.25, 0], ["Al", "8j", 0.1052, 0.3922, 0.2242], ["Al", "8j", 0.1916, 0.1732, 0.3599]], "relaxed_in": "r²SCAN", "starting_structure": "a calculated one from the Alexandria database"}, "ground_state": {"method": "r²SCAN", "program": "our DFT code", "energy_above_hull_meV_per_atom": 37, "magnetic_order": "antiferromagnetic"}, "run_times": {"this_property": ["Our DFT code, r²SCAN single point with Bader charges (26 atoms, 240 k-points, spin-polarised): 89 s on 16 vCPUs (AMD EPYC)."]}}